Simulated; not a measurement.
{"film": "amorphous InGaZnO₄ (cooled at 270 K/ps)", "defect": "an oxygen vacancy", "series": "Oxygen vacancies in amorphous InGaZnO₄ (cooled at 270 K/ps), from site to site", "method": "Plane-wave PAW DFT in our DFT code, at the one k-point (¼, ¼, ¼) and at the film's own fixed lattice. r²SCAN found the structures, with the middle of a smooth cutoff at 330 eV in the searches and then at 540 eV. HSE06, DD-PBE0 and HISS are single points at those structures, at 510 eV. DD-PBE0 has 1/ε∞ = 0.279 of exact exchange, by the film's calculated ε∞, and HISS is a double range-separated hybrid. An even number of electrons was relaxed without spin, and then tested for a lower magnetic state in r²SCAN, but in the hybrids only at saddles with a narrow gap. \"HSE06, relaxed\" is no single point, but has each structure converged again in HSE06. At each charge DFT relaxed starting structures about the site, and for a full shell that stayed there a learned potential proposed more. The lowest form at the site was taken, which needn't be the lowest in the cell. Where hops were searched, it then settled, step by step, into any lower minimum that it reaches with its electrons kept, either over less than 0.2 eV or, if that minimum is no hop away, by a way no higher than its lowest hop. Values are for the settled form unless they say otherwise. A vacancy lies at that O site of the perfect film which is left over when all O are matched to those by the least movement, so it can move while trapped electrons stay on some of the same metals. An ionised one often settles at another site, and its main level then includes that move. Annealing, which wasn't done, would let an ionised one find lower sites and the glass close up further about it, and so raise its levels. A formation energy has the Fermi level at the conduction edge, counts O from ½O₂ and H from ½H₂ at rest, and has Kumagai and Oba's correction for a charge's images. A level (q/q′) is the Fermi level at which those charges tie. Levels are counted from the same method's conduction edge in the perfect cell, with its atoms at rest, so a negative one is in the gap and a positive one in the band. That edge is at Γ, from a 2×2×2 mesh. Electrons that spread over more than a quarter of the atoms are the band's, and give no value. Atoms' shares and charges, lengths and harmonic wavenumbers are r²SCAN's. A free energy adds the ideal gas and three modes for each atom that comes or goes, and no other change in the film's vibrations or edges. To see whether the glass itself had relaxed, each full shell's form was undone, with any missing O put back in the best of up to 25 holes. A form one hop away wasn't, and may include such a gain. It's the end of one of the lowest few hops, and others may end lower. In, Ga and Zn count as bonded to O within 2.65, 2.35 and 2.5 Å, and to H within 2.45, 2.2 and 2.25. A bond to O is broken or made if it passes that by 0.15 Å on both sides. Coordinates are in Å from the O, the vacant site, the H or the middle of two H.", "film's_making": "The film is modelled by 8 cubic, periodic and stoichiometric cells of 168 atoms, with no surface and no hydrogen of their own. A learned potential cooled each from a melt, at 270 K/ps from 1,900 to 700 K, at no pressure. r²SCAN relaxed the cells to zero pressure, though a cube keeps a shear stress of about 1 GPa, and aged them: it put a vacancy (neutral, and +2) or a proton at each O, or a hydride beside each metal atom, relaxed, undid that and relaxed again, and kept any form that was over 0.04 eV lower with no O–O or metal–metal bond. A wider search can still find lower ones. A sputtered or ALD film isn't made so, and its structure may differ.", "known_errors": "At 34 sites r²SCAN's search was repeated with twice the effort and another seed. Of their 60 forms, 49 kept their energy within 0.05 eV. Seven came out lower, by up to 0.4 eV (about 30% of r²SCAN's gap), and four higher, by up to 0.75. Forms in five compositions were relaxed again in cells eight times as large, in r²SCAN at the lower cutoff and with no new search. Some bare vacancies then gave their electrons to the band, and fell by 0.4 to 1.5 eV (30% of r²SCAN's gap or more), so the small cell can hold forms that a film wouldn't. They were all three neutral ones whose filled level lay within 0.3 eV of the conduction edge, three of 13 from there to 0.7, and seven of nine at +1 within 0.6, but none of 13 deeper forms. With electrons kept at the defect, 39 levels moved by 0.05 eV (root mean square; 4% of that gap), and 81 formation energies by 0.06, but 20 others, in which more than five atoms move over 0.5 Å, by 0.18 (15%). At the same structures, 16 r²SCAN levels differed in VASP by 0.04 eV, and 40 formation energies by 0.07 (root mean squares; 3 and 5% of the gap). From each method's conduction edge, 29 levels lay on average 0.57 eV higher in r²SCAN than in the RPA with G₀W₀'s edge, and 0.40 higher in HSE06 (19 and 14% of G₀W₀'s gap). DD-PBE0's and HISS's differed from the RPA's by 2 and 5% of it (root mean squares), though their gaps are 17% wider. Where the ionised vacancy barely stays at its site, how far it settles depends on the search. ", "lab_check": "We found no measured thermodynamic level or formation energy of this defect in an amorphous film, so those and their trends with composition are unchecked. In crystalline ZnO, each method makes the vacancy deep, with no stable +1 charge, as is observed. Its filled level's depth there was 32% (1.0 eV) less than its absorption peak's energy in HSE06, which misses our bar of 0.8 eV, and 9 to 11% less in DD-PBE0 and HISS. With no bar set, 53 neutral vacancies' filled levels in amorphous InGaZnO₄ were compared with the mean optical depths of states in two sorts of transistor, which were put down to vacancies only by comparison with DFT. On average HSE06's were 17 and 31% too shallow, DD-PBE0's 36 and 13% too deep, and HISS's within 15%. HSE06's gap of amorphous InGaZnO₄ is 21% under measured ones, and DD-PBE0's and HISS's are 8 to 9% over.", "cell": {"atoms": "In24 Ga24 Zn24 O96", "side_Å": 13.05, "film's_density_g/cm³": 5.75}, "site": "cell 2, site 133 (InGaZn2), an O that was chosen at random, apart from its cell's others", "that_O_in_the_perfect_film": {"its_metals_(and_how_many_O_each_has)": "Ga at 1.87 Å (4 O), Zn at 2.03 Å (4 O), Zn at 2.05 Å (4 O), In at 2.26 Å (6 O)", "Bader_charge_e": -1.31, "electron's_potential_energy_over_the_mean_at_O_eV": -0.53, "atoms_within_3.5_Å_xyz": "O 0.00 0.00 0.00; Ga -1.18 -0.91 -1.13; Zn 1.06 -1.70 0.33; Zn -0.76 0.98 1.64; In 0.85 1.84 -0.99; O -0.01 2.62 0.81; O -0.69 -2.62 -0.48; O -2.71 0.02 -1.25; O 2.49 -1.62 -0.90; O -0.42 -1.49 -2.75; O 0.58 0.65 3.10; O -0.66 1.76 -2.64; O 2.36 0.95 -2.13; O 2.91 1.67 0.58; Zn 3.38 0.07 -0.40; O 1.65 -2.18 2.10; O -2.59 0.81 2.15; In 1.79 -1.05 -2.79"}, "cell's_gap_eV": {"r²SCAN": 1.41, "HSE06": 2.52, "DD-PBE0": 3.5, "HISS": 3.42, "HSE06, relaxed": 2.54}, "calculated_static_permittivity_in_the_correction": 12.3, "charges": [{"charge": "+2", "starting_structures": "29, of which 10 went to another place or bonding", "film's_change": {"furthest_move": "O by 1.82 Å", "move_over_0.5_Å": "12 O, 2 Ga and 3 Zn", "bonds_broken": "2 In–O, 2 Ga–O and 3 Zn–O", "bonds_made": "3 In–O, 3 Ga–O and 3 Zn–O"}, "atoms_within_3.5_Å_xyz": "Zn 0.62 -1.26 0.78; O 1.56 -0.48 -0.70; O 0.55 0.29 2.17; In 1.09 1.73 -1.04; Zn -1.05 1.21 1.69; O -1.07 -2.10 0.36; O -0.11 2.50 0.62; Ga -2.00 -1.49 -1.09; O -2.75 0.13 -1.36; O -0.57 1.80 -2.46; O -0.73 -1.82 -2.42; In 1.70 -1.07 -2.70; O 2.87 1.68 0.49; Zn 3.39 -0.17 0.11; O 1.64 -2.26 2.11", "formation_energy_eV": {"r²SCAN": 2.94, "HSE06": 3.25, "DD-PBE0": 4.15, "HISS": 4.42, "HSE06, relaxed": 3.28}, "of_which_the_images'_correction_in_r²SCAN_eV": 0.39}, {"charge": "+1", "starting_structures": "5, of which 3 gave electrons to the conduction band", "trapped_electrons": {"of_the_highest_filled_level": "Ga with 3 O has 29% (and gains 0.51 e), In with 4 O has 8% (and gains 0.16 e)", "closest_of_those_metals": "Ga–In at 3.33 Å, against 3.42 in the perfect film"}, "film's_change": {"furthest_move": "Zn by 0.89 Å", "move_over_0.5_Å": "1 Zn", "bonds_made": "1 Zn–O"}, "trapped_electrons'_Kohn–Sham_level_eV": {"r²SCAN": -0.87, "HSE06": -1.46, "DD-PBE0": -2.34, "HISS": -2.05}, "formation_energy_eV": {"r²SCAN": 4.69, "HSE06": 4.79, "DD-PBE0": 5.26, "HISS": 5.55}, "of_which_the_images'_correction_in_r²SCAN_eV": 0.11}, {"charge": "0", "starting_structures": "35, of which 9 gave electrons to the conduction band", "trapped_electrons": {"of_the_highest_filled_level": "Ga with 3 O has 19% (and gains 0.69 e), Zn with 3 O has 15% (and gains 0.36 e)", "closest_of_those_metals": "Ga–Zn at 2.56 Å, against 3.37 in the perfect film"}, "film's_change": {"furthest_move": "O by 1.38 Å", "move_over_0.5_Å": "5 O, 1 Ga and 3 Zn", "bonds_broken": "2 In–O, 1 Ga–O and 2 Zn–O", "bonds_made": "1 In–O, 1 Ga–O and 2 Zn–O"}, "atoms_within_3.5_Å_xyz": "Zn -0.94 0.81 1.11; Zn 0.71 -1.32 0.73; Ga -1.19 -0.68 -0.96; O 1.67 -0.51 -0.73; O 0.60 0.28 2.19; In 1.17 1.77 -1.07; O 0.00 2.50 0.57; O -0.69 -2.50 -0.33; O -0.49 -1.41 -2.61; O -0.59 1.70 -2.52; O -2.82 0.09 -1.52; In 1.74 -0.95 -2.77; Zn 3.42 -0.13 0.05; O 2.94 1.71 0.50; O -2.67 0.82 2.06", "trapped_electrons'_Kohn–Sham_level_eV": {"r²SCAN": -0.43, "HSE06": -1.01, "DD-PBE0": -1.87, "HISS": -1.5, "HSE06, relaxed": -1.05}, "formation_energy_eV": {"r²SCAN": 3.97, "HSE06": 3.74, "DD-PBE0": 3.8, "HISS": 4.16, "HSE06, relaxed": 3.74}, "a_lower_form_one_hop_away": {"hop": "the vacancy moves", "barrier_in_r²SCAN_eV": 0.56, "formation_energy_eV": {"r²SCAN": 3.14, "HSE06": 2.98, "DD-PBE0": 3.07, "HISS": 3.54, "HSE06, relaxed": 2.97}}}], "level_(+2/0)_from_the_conduction_edge_eV": {"r²SCAN": 0.51, "HSE06": 0.25, "DD-PBE0": -0.17, "HISS": -0.13, "HSE06, relaxed": 0.23}, "that_level_with_the_lower_forms_one_hop_away_eV": {"r²SCAN": 0.1, "HSE06": -0.13, "DD-PBE0": -0.54, "HISS": -0.44, "HSE06, relaxed": -0.16}, "stable_charge_at_the_conduction_edge,_before_any_hop": {"r²SCAN": "+2", "HSE06": "+2", "DD-PBE0": "0", "HISS": "0", "HSE06, relaxed": "+2"}, "those_methods_agree_on_it": false, "levels_with_every_charge_at_the_chosen_site_eV": {"(+2/+1)": {"r²SCAN": 1.75, "HSE06": 1.54, "DD-PBE0": 1.12, "HISS": 1.13}, "(+1/0)": {"r²SCAN": -0.72, "HSE06": -1.05, "DD-PBE0": -1.46, "HISS": -1.4}}, "correlation_energy_U_there,_the_second_electron's_level_less_the_first's_eV": {"r²SCAN": -2.48, "HSE06": -2.59, "DD-PBE0": -2.58, "HISS": -2.53}, "notes": ["At charge +1, in relaxed HSE06, the electrons lie in the conduction band, so there is no value.", "At charge +1, the program warns of gap_may_close in relaxed HSE06.", "At charge +1, relaxing in HSE06 led to another structure, with a move of 2.3 Å, so that has no value.", "At charge 0, the film doesn't go back once the defect is undone, but in r²SCAN stays 0.07 eV over where it began.", "In HSE06 and relaxed HSE06, the other charge is the stable one after that hop."], "note_on_the_runs": "A run of rough relaxations has up to four, with the time of all and the steps of the longest.", "run_times": ["rough r²SCAN relaxations of a search, in our DFT code, 35 runs (167 to 168 atoms): 31 to 712 s each on 8 vCPUs (AMD EPYC, Intel Xeon).", "relaxations with a learned potential, and not DFT, 2 runs (167 atoms): 6 to 7 s each on one shared H100.", "r²SCAN relaxation and single point, in our DFT code, 6 runs (167 to 168 atoms): 167 to 933 s each on 8 vCPUs (AMD EPYC, Intel Xeon).", "single points in HSE06, DD-PBE0, HISS, with the search for lower states, in our DFT code, 3 runs (167 to 168 atoms): 38 to 54 s each on one H200.", "HSE06 relaxation and single point, in our DFT code, 3 runs (167 to 168 atoms): 21 to 22 s each on one H200.", "rough r²SCAN relaxations of a search, in our DFT code, 3 runs (167 atoms): 262 to 1,108 s each on 4 vCPUs (AMD EPYC, Intel Xeon).", "single points in HSE06, DD-PBE0, HISS, with the search for lower states, in our DFT code (167 atoms): 147 s on one H100.", "HSE06 relaxation and single point, in our DFT code (167 atoms): 78 s on one H100.", "the molecule O₂ in each method, in our DFT code (2 atoms): 69 s on one H200.", "r²SCAN force constants by finite differences, in our DFT code (168 atoms): 232 s on 8 vCPUs (AMD EPYC).", "single points in r²SCAN, HSE06, DD-PBE0, HISS, with the search for lower states, in our DFT code (168 atoms): 123 s on one H200.", "single points in HSE06, with the search for lower states, in our DFT code (168 atoms): 35 s on one H200."]}